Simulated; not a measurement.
{"formula": "Sr3VSi2O8", "space_group": "P-3m1", "property": "lattice thermal conductivity", "of": {"temperature_K": 300}, "method": {"name": "harmonic phonons by finite displacements in r²SCAN+U", "program": "Our DFT code for the forces and phonopy 4.13 for the interpolation, with our own scripts for the force constants and sums", "known_error": "In our tests of r²SCAN, 11 of 136 crystals with a measured structure had an imaginary mode, and in 7 crystals whose lowest mode was at 20i to 73i cm⁻¹, VASP's lay within 9 cm⁻¹ of it."}, "notes": ["Its magnetic state has less symmetry than its space group, as has any distortion that comes with it, which can split modes, and where it makes two kinds of one named point, the softer is listed.", "The remaining notes are on the crystal's structure and ground state.", "In our tests on oxides, the gap in r²SCAN with a U missed measured ones by 0.5 eV on average, and was about as often too wide as too narrow.", "r²SCAN+U can choose the wrong magnetic order, or give one to a crystal that really has none."], "caution": "Some of these results are doubtful; see the notes after them.", "structure": {"cell": {"a": 5.474, "c": 6.98}, "sites": [["Sr", "1a", 0, 0, 0], ["Sr", "2d", "1/3", "2/3", 0.3424], ["V", "1b", 0, 0, 0.5], ["Si", "2d", "1/3", "2/3", 0.7832], ["O", "2d", "1/3", "2/3", 0.0112], ["O", "6i", 0.1741, 0.8259, 0.6914]], "relaxed_in": "r²SCAN+U (U = 1 eV on V)", "starting_structure": "a calculated one from the Alexandria database"}, "values": {"conductivity_W_per_m_K": null}, "ground_state": {"method": "r²SCAN+U", "program": "our DFT code", "energy_above_hull_meV_per_atom": 4, "magnetic_order": "antiferromagnetic"}, "notes_on_the_results": {"notes": ["No conductivity was calculated, since the Boltzmann equation needs every phonon to be real.", "There are imaginary modes at 4 of the 6 wavevectors that were calculated. The lowest calculated mode is 71i cm⁻¹ at A. It has 52% of its kinetic energy on O and 47% on Sr, and moves the atoms mostly perpendicular to c. O moves furthest. So the crystal would distort at 0 K, unless zero-point motion prevents it. Heat can make such a structure stable, which harmonic phonons can't show."]}, "run_times": {"this_property": ["Our DFT code, r²SCAN+U single point, 117 runs (spin-polarised): from 14 s (28 atoms, 64 k-points) to 60 s (56 atoms, 32 k-points) on 16 vCPUs (AMD EPYC), summing to 68 min.", "Our DFT code, PBEsol+U single point (28 atoms, 32 k-points, spin-polarised): 22 s on 4 vCPUs (AMD EPYC).", "Our DFT code, PBEsol+U single point (28 atoms, 120 k-points, spin-polarised): 16 s on 16 vCPUs (AMD EPYC).", "Our DFT code, PBEsol+U relaxation (28 atoms, 32 k-points, spin-polarised, 6 steps): 14 s on 16 vCPUs (AMD EPYC).", "Our DFT code, PBEsol+U single point with band energies, 2 runs (28 atoms, 120 k-points, spin-polarised): 18 s (bands at 10 k-points) and 28 s (bands at 75 k-points) on 16 vCPUs (AMD EPYC).", "Our DFT code, PBEsol+U DFPT permittivity and Born charges with their ground state (28 atoms, 48 k-points, further k-points of its own for the field's response, spin-polarised): 51 s on 16 vCPUs (AMD EPYC).", "phonopy, phonon spectrum and thermal properties from given force constants (14 atoms): 7 s on 4 vCPUs (AMD EPYC).", "phonopy, phonon density of states from given force constants (14 atoms): 4 s on 4 vCPUs (AMD EPYC).", "Together these used 19 vCPU-hours."]}}